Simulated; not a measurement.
{"step": "RhCp(CO)2* → Rh(cyclo[CCHCHCHCH])(CO)2* + H*", "covered_by": "CO*, 12 in the cell, or 7.6 a nm²", "abbreviations": {"Cp": "cyclopentadienyl, C5H5"}, "face": "Rh(111)", "about": "Part of a network of reactions for the thermal atomic layer deposition of Rh on itself. The slab was cut from the crystal at rev-vdW-DF2's lattice (a = 3.811 Å), and is 6.6 Å thick, with its lowest 50% of atoms held. In rev-vdW-DF2's tests of this slab with Cl, CO and an adatom, a finer k-mesh than the energies' moved an energy of adsorption by up to 0.01 eV (0.6%), a wider cell (where the site was the same) by 0.04 eV (2.1%), and more held layers by 0.06 eV (3.0%), where the percentages are of those energies' mean size. The clean slab has no moment in rev-vdW-DF2, but r²SCAN+rVV10 has a magnetic state that is 3 meV an atom lower, which isn't used.", "method": "Plane-wave PAW DFT in our DFT code. rev-vdW-DF2 made the structures and vibrations, from starts that learned potentials proposed, and r²SCAN+rVV10, optB88-vdW and RPBE are single points on those structures. optB88-vdW is close kin to rev-vdW-DF2, so their agreement shows little. RPBE has no dispersion, so it binds large fragments too weakly, to the slab and to each other. A star marks what is adsorbed. Energies are electronic, with no zero-point energy unless they say so. PET-MAD ran with D3 dispersion. The slab is Rh100, with its lowest 50 atoms held, in a cell of 1.57 nm² by 25 Å, with a dipole correction. Its k-mesh is 2×2 shifted for structures and 3×3 for energies, which are extrapolated from a Gaussian smearing of 0.2 eV. Each energy had a search for lower electronic states. rev-vdW-DF2's also tested for a magnet, and the other methods have spin only where it found one. In a bond or a structure the slab's atoms are marked (s) and the layer's (l), and z is from the slab's highest atom under the layer alone. Atoms count as bonded within 1.22 times the sum of their covalent radii plus 0.1 Å, and hollows of different stacking aren't told apart. Wavenumbers are with the slab held still, so by the reduced mass the stretch of a bond to one of its atoms is too low, by up to about half where that atom is much the lighter. The layer is held still too, so the stretch of a heavy atom's bond to one of its light atoms can be several times too low. The layer's copies are spectators, and whatever the equation names is added to them. Every structure has that same count, which stay whole on the slab but are arranged anew, and its energy is taken against the layer alone, as its own search arranged it, which needn't be the lowest way. What is added can squeeze the spectators into the rest of a small cell, which can cost more than on a wide face at this coverage. Only a metal atom that is added, bare or in a complex, may bond to spectators, and not if one of its ligands is their like. Any other bond to one counts as another species, and so as another step. Whether such a layer would form, or last at a process's temperature, isn't tested here. Each reactant and product is at its lowest found, in a cell of its own with the whole layer. But RhCp(CO)2* was sought by landing the free molecule, so a lower form may lie behind a barrier. A path may pass through such a form, and the values still count from the given one.", "the_layer_alone_in_rev-vdW-DF2": {"copies_by_their_bonds": {"C to 3 Rh": 9, "C to 1 Rh": 3}}, "search": "The learned potential PET-MAD began 18 scans and 40 guesses with the bonds half made, tried tops in 64 further arrangements of the spectators, and refined the lowest. DFT tried 3 of its lowest paths, and a lower one may exist. Moves between sites, of the spectators too, are taken to be faster than the step.", "known_errors": ["Against 15 barriers of small molecules on Ru, Rh, Ir and NiAl, derived from measurements (three are those of functionals that match molecular beams, one of them RPBE), the mean absolute error was 0.41 eV (46% of the mean size) in rev-vdW-DF2, 0.50 (55%) in r²SCAN+rVV10, 0.35 (39%) in optB88-vdW and 0.16 (18%) in RPBE. On average rev-vdW-DF2 put the 7 from the gas 0.56 eV (77%) too low, the 5 splittings on the surface 0.29 eV (31%) too low and the 3 recombinations 0.28 eV (22%) too high. In rev-vdW-DF2, 29 differences between them of over 0.2 eV (0.87 on average) were 58% off, and 86% had the right sign. So rev-vdW-DF2 missed our pass mark (0.2 eV and 25%, with differences under 50% off and 85% right in sign). RPBE met it. Trends between faces are barely tested. No measured case had a halogen, a precursor or a large ligand, or was on Mo or a silicide.", "In all 26 whole reactions that were checked against tabulated enthalpies (of metal halides, carbonyls and RuO₄), all four methods put the way from the gaseous precursor to the film too far uphill, by a mean 1.6 to 1.9 eV a molecule (47% to 57% of the mean size). Their spread doesn't show this error, and how it's shared among the steps is unknown.", "That check is of clean faces. Among spectators only two values were checked, water's binding among O on Ru and CO's barrier to burning among O on Rh (with 0.44 of a layer, against the measured 0.5), and the mean absolute error was 0.18 eV (20% of the mean size) in rev-vdW-DF2, 0.33 (37%) in r²SCAN+rVV10, 0.18 (21%) in optB88-vdW and 0.27 (30%) in RPBE. These are too few for a pass.", "A lower arrangement may exist. A fragment that is no step's reactant has seldom had such a start.", "Of 161 random states and tops on covered faces, a search twice as long from another seed found one lower by over 0.1 eV for 29 (18%), by 1.12 eV at most, and only a higher one for 25. It found one for 1 of the 2 that had none.", "In 14 random cases with no spin in the narrower cells, VASP's r²SCAN+rVV10 gave the saddles' heights over their two ends within 0.008 eV of this program's on average (1.0% of their mean size), and 0.04 eV at worst."], "outcome": "The top is a saddle that was converged on DFT's forces, with a negative curvature along its mode. DFT relaxations from its two sides gave the structures before and after it. Those could stop at 0.05 eV/Å, so either may be a shelf and no true minimum.", "top_above_the_reactants_eV": {"covered": {"rev-vdW-DF2": 1.25, "r²SCAN+rVV10": 1.23, "optB88-vdW": 1.32, "RPBE": 1.58, "range": "0.35 eV, 26% of their mean size (0.09 eV without RPBE)"}, "clean": {"rev-vdW-DF2": 0.53, "r²SCAN+rVV10": 0.44, "optB88-vdW": 0.75, "RPBE": 1.17}}, "top_above_the_free_molecule_eV": {"covered": {"rev-vdW-DF2": -1.55, "r²SCAN+rVV10": -2.18, "optB88-vdW": -1.59, "RPBE": 1.52, "range": "3.70 eV, 216% of their mean size (0.63 eV without RPBE)", "signs": "differ, but only by RPBE's"}, "clean": {"rev-vdW-DF2": -2.64, "r²SCAN+rVV10": -3.2, "optB88-vdW": -2.43, "RPBE": -0.25}}, "rise_of_the_top_from_the_clean_face_eV": {"rev-vdW-DF2": 1.09, "r²SCAN+rVV10": 1.03, "optB88-vdW": 0.84, "RPBE": 1.77, "range": "0.93 eV, 79% of their mean size (0.25 eV without RPBE)", "signs": "agree"}, "entrance": "PET-MAD pressed the molecule through the layer onto the slab and lifted it off in several ways, and DFT relaxed only the highest point of the lowest one or two, with the height of its centre held and springs that keep its bonds from stretching far, which can raise it. A point whose layer then moved by over 0.8 Å is passed over, so the easiest way in may be lower. It lay 4.7 Å from the slab, and at -0.64 eV against the free molecule in rev-vdW-DF2. So no clear barrier over the gas was seen, but the potential may hide one further in.", "rates": {"about": "By transition-state theory, at kT/h over the highest in free energy of the top and the two sides, with no tunnelling, diffusion or count of equivalent paths. Where two fragments meet, a constant is per site, and is to be multiplied by both coverages. The adsorbate's atoms vibrate harmonically on a rigid slab, with imaginary modes and those under 50 cm⁻¹ raised to that, which understates the entropy of what is loosely bound. They leave out the layer's own vibrations and the entropy of its arrangements. The products apart have no energy here, so no rise to them is counted.", "°C": [200, 300, 400], "forward": {"rev-vdW-DF2_zero_point_change_to_the_top_eV": -0.17, "rev-vdW-DF2_prefactor_over_the_top_at_300_°C_per_s": "2.5e+12", "log10_rate_constant_per_s": {"rev-vdW-DF2": [0.8, 2.9, 4.4], "r²SCAN+rVV10": [1.0, 3.0, 4.5], "optB88-vdW": [0.1, 2.3, 3.8], "RPBE": [-2.7, 0.0, 1.9], "range": [3.7, 3.0, 2.6], "range_without_RPBE": [0.9, 0.7, 0.7]}}, "from_the_gas": {"about": "Of an ideal gas that is trapped at every collision, and then either leaves or takes this step, on 15 sites a nm². It assumes a free way to where the path begins, which may be a ready hole in the layer, so the real chance may be orders of magnitude lower.", "collisions_per_site_and_s_at_10_Pa": [5400.0, 4900.0, 4500.0], "log10_chance_per_collision_if_the_way_in_is_free": {"rev-vdW-DF2": [0.0, 0.0, 0.0], "r²SCAN+rVV10": [0.0, 0.0, 0.0], "optB88-vdW": [0.0, 0.0, 0.0], "RPBE": [-21.8, -19.1, -17.1], "range": [21.8, 19.1, 17.1], "range_without_RPBE": [0.0, 0.0, 0.0]}}}, "in_rev-vdW-DF2": {"apart": {"RhCp(CO)2*": "Rh to 3 Rh; C to 1 Rh (×2)"}, "along_the_path": {"before": {"eV_against_the_top_on_the_structures_mesh": -1.25, "parting_C4–H5_Å": 1.09, "bonded": "Rh to 3 Rh; C to 1 Rh (×2)"}, "top": {"eV_against_the_top_on_the_structures_mesh": 0.0, "parting_C4–H5_Å": 1.64, "bonded": "Rh to 3 Rh; C to 1 Rh (×3); H to 1 Rh"}, "after": {"eV_against_the_top_on_the_structures_mesh": -0.26, "parting_C4–H5_Å": 2.79, "bonded": "Rh to 3 Rh; C to 1 Rh (×3); H to 3 Rh"}}, "at_the_top": {"bonds_to_the_slab_Å": {"Rh1–Rh(s)": [2.55, 2.65, 2.79], "C4–Rh(s)": [2.08], "H5–Rh(s)": [1.59], "C12–Rh(s)": [2.0], "C14–Rh(s)": [1.99]}, "own_bonds_Å": {"Rh1–C2": 2.24, "Rh1–C4": 2.33, "C2–C4": 1.46, "Rh1–C6": 2.27, "C4–C6": 1.46, "Rh1–C8": 2.26, "C6–C8": 1.44, "Rh1–C10": 2.25, "C2–C10": 1.44, "C8–C10": 1.42, "Rh1–C12": 2.03, "C12–O13": 1.17, "Rh1–C14": 2.09, "C14–O15": 1.17}, "bader_charge_e": 0.09, "bader_charges_e": {"Rh1": 0.44, "C2": -0.09, "C4": -0.16, "C6": -0.07, "C8": -0.06, "C10": -0.06, "C12": 0.86, "O13": -1.07, "C14": 0.87, "O15": -1.05}, "work_function_eV": {"the_layer_alone": 6.87, "with_it": 6.1}, "wavenumbers_cm-1": "625i 72 84 98 107 121 161 206 210 216 222 289 310 328 339 370 392 430 455 459 466 541 566 791 793 810 819 875 905 992 1012 1044 1092 1137 1251 1293 1351 1403 1841 1866 1941 3142 3154 3166 3171", "to_the_nearest_spectators_Å": ["H3–O(l) 2.37", "H7–O(l) 2.47", "H3–C(l) 2.63"], "structure_Å": "Rh1 0.00 0.00 2.00; C2 -0.53 2.03 2.80; H3 0.08 2.91 2.63; C4 -1.68 1.62 2.00; H5 -2.80 2.77 1.72; C6 -2.14 0.40 2.66; H7 -2.99 -0.20 2.36; C8 -1.34 0.14 3.82; H9 -1.49 -0.70 4.50; C10 -0.35 1.14 3.92; H11 0.42 1.24 4.68; C12 2.01 0.27 1.97; O13 2.85 0.43 2.78; C14 0.38 -2.05 2.11; O15 0.51 -2.79 3.00; Rh(s) -1.08 0.25 -0.29; Rh(s) 0.31 -2.03 0.11; Rh(s) 1.71 0.29 -0.01; Rh(s) -2.32 2.50 0.23; O(l) 2.35 3.62 2.64; O(l) -5.10 1.07 2.52; C(l) -1.25 5.03 1.82"}}, "doubts": ["Some of these results are doubtful; see the notes after them."], "notes_on_the_results": {"doubts": ["On PET-MAD 7 of 64 starts of RhCp(CO)2* on the clean face broke up, so it may split as it lands. Its state is only the lowest that stayed whole."]}, "run_times": ["a search for a fragment's layers with the learned potential PET-MAD (162 atoms): 3,281 s on 16 vCPUs (AMD EPYC).", "anneals by molecular dynamics, and relaxations with a learned potential, and not DFT (124 atoms): 139 s on one shared H100.", "relaxations with a learned potential, and not DFT (124 atoms): 2 s on one shared H100.", "rev-vdW-DF2 relaxation of a slab in our DFT code, 4 runs (124 atoms): 182 to 451 s each on 16 vCPUs (AMD EPYC, Intel Xeon).", "rev-vdW-DF2 single point on a slab in our DFT code, with a search for lower electronic states, 3 runs (124 to 139 atoms): 210 to 1,607 s each on 16 vCPUs (Intel Xeon).", "a search for a fragment's poses with the learned potential PET-MAD (115 atoms): 945 s on 16 vCPUs (AMD EPYC).", "a search for a step's saddles with the learned potential PET-MAD, 2 runs (115 to 139 atoms): 1,608 to 2,024 s each on 16 vCPUs (AMD EPYC, Intel Xeon).", "a search for a fragment's poses among spectators with the learned potential PET-MAD (139 atoms): 2,139 s on 16 vCPUs (AMD EPYC).", "rev-vdW-DF2 search for a saddle and its ends in our DFT code, with the learned potential PET-MAD choosing the steps (139 atoms): 6,638 s on 16 vCPUs (Intel Xeon).", "r²SCAN+rVV10 single point on a slab in our DFT code, with a search for lower electronic states, 2 runs (124 to 139 atoms): 574 to 1,244 s each on 16 vCPUs (AMD EPYC, Intel Xeon).", "optB88-vdW single point on a slab in our DFT code, with a search for lower electronic states, 2 runs (124 to 139 atoms): 226 to 260 s each on 16 vCPUs (AMD EPYC, Intel Xeon).", "RPBE single point on a slab in our DFT code, with a search for lower electronic states, 2 runs (124 to 139 atoms): 93 to 143 s each on 16 vCPUs (AMD EPYC, Intel Xeon).", "rev-vdW-DF2 force constants of an adsorbate by finite differences in our DFT code, 3 runs (139 atoms): 1,362 to 2,919 s each on 16 vCPUs (AMD EPYC, Intel Xeon)."]}